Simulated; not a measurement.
{"formula": "K2NpSnBr8", "space_group": "P2/m", "property": "magnetic ground state among collinear orders", "method": {"name": "r²SCAN+rVV10", "program": "dft", "known_error": "On compounds of Ce, Yb and the actinides in our tests, it told rightly whether a magnet has a net moment or is an antiferromagnet in 29 of 41, and gave moments to 30 of 43 that have no magnetic order."}, "notes": ["The moments are spins alone, and a site's is that within a sphere whose radius is about 0.4 of its atom's shortest bond.", "A partly filled 5f shell has several states in r²SCAN, and a calculation can end in one that is up to 0.1 eV per atom above the lowest, with another gap and another ranking of the magnetic orders.", "The moments on neptunium are the spins alone, without the orbital moment, which opposes the spin and is usually as large or larger. The real moments on neptunium, and their order, may be quite different, or they may vanish.", "r²SCAN puts the filled 5f levels of neptunium too high and the empty ones too low, so the real gap may be much wider than r²SCAN's, as it was by 1.5 to 2 eV in our tests of three dioxides."], "caution": "Some of these results are doubtful; see the notes after them.", "values": {"magnetic_order": "ferromagnetic", "kind_of_order_is_decided_in_this_method": false, "net_moment_μB_per_formula_unit": 3.0, "magnetisation_T": 0.079, "site_moments_μB": {"Np": 2.99}, "list_of_orders": [{"order": "spins opposed in all of the Np–Np pairs at 6.54 Å, all at 7.60 Å and none at 8.91 Å", "energy_meV_per_magnetic_atom": -0.1}, {"order": "spins opposed in all of the Np–Np pairs at 6.54 Å, none at 7.60 Å and none at 8.91 Å", "energy_meV_per_magnetic_atom": -0.1}, {"order": "spins opposed in none of the Np–Np pairs at 6.54 Å, all at 7.60 Å and none at 8.91 Å", "energy_meV_per_magnetic_atom": 0.0}, {"order": "spins opposed in all of the Np–Np pairs at 6.54 Å, none at 7.60 Å and all at 8.91 Å", "energy_meV_per_magnetic_atom": 0.0}, {"order": "parallel spins", "energy_meV_per_magnetic_atom": 0}]}, "structure": {"cell": {"a": 6.544, "b": 8.915, "c": 7.602, "beta": 90.42}, "sites": [["K", "2i", 0, 0.2534, 0], ["Np", "1g", 0.5, 0, 0.5], ["Sn", "1h", 0.5, 0.5, 0.5], ["Br", "2m", 0.2835, 0, 0.1888], ["Br", "2n", 0.2664, 0.5, 0.1843], ["Br", "4o", 0.2553, 0.2299, 0.6282]], "relaxed_in": "r²SCAN+rVV10", "starting_structure": "a calculated one from the Alexandria database"}, "ground_state": {"method": "r²SCAN+rVV10", "program": "dft", "energy_above_hull_meV_per_atom": null}, "notes_on_the_results": {"notes": ["By their coarse meshes of k-points, the list's energies can be several meV off.", "The lowest orders that were compared lie within 1 meV per magnetic atom of each other, so in this method the crystal would order only below about 10 K, if at all, unless other pairs of spins couple more strongly.", "The magnetic order is undecided, since the lowest states are too close to rank with confidence. One of them has opposed spins and no net moment, and the values are for another.", "No state is clearly lower than this one, of those found from nine collinear starts. The list's distances and energies, per Np, are from rougher runs with fewer k-points, on the structure relaxed from parallel spins. With the full k-points, and relaxed only where that promised a gain, the best other state lies 0.1 meV per Np lower. That is so slight that parallel spins are shown by convention. The list leaves out further states, from 0.0 up.", "The f electrons can settle in several states here, and a plain start needn't reach the lowest. So after a first relaxation and search of the magnetic orders, the DFT code searched for it, on coarse settings and with no symmetry imposed. The r²SCAN+rVV10 structure and order were then found again, starting from that search's orbitals. A lower state may still exist, as in a larger cell. The starts and orders that this record tells of are the second search's. Each search of the orbitals was also tried with a negligible U, of 10⁻⁶ eV, which can change where it ends. The crystal isn't compared with competing phases, since their orbitals weren't searched in that way. The ground state wasn't run with spin–orbit coupling, since such a run can't be started from chosen orbitals here."]}}